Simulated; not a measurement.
{"formula": "BaAl2Se4", "space_group": "I422", "property": "effective masses", "method": {"name": "r²SCAN+rVV10 without spin–orbit coupling or phonons, as the bare bands' conductivity masses, averaged over each edge's carriers at 300 K", "program": "The DFT code and BoltzTraP2 26.3.1", "known_error": "In our tests against HSE06 with spin–orbit coupling, r²SCAN's mean masses were 8% off for the electrons of 12 semiconductors and 13% off for the holes of nine, which were mostly too light."}, "notes": ["A carrier's mass is the harmonic mean over directions.", "The distance to the next band is the least at one k-point, among the states within 0.1 eV of the edge.", "Coordinates of k are in the reciprocal axes of the conventional cell.", "The remaining notes are on the crystal's structure and ground state.", "The gap in r²SCAN+rVV10 is typically 20 to 30% too narrow, by our tests."], "caution": "Some of these results are doubtful; see the notes after them.", "structure": {"cell": {"a": 8.044, "c": 6.165}, "sites": [["Ba", "2a", 0, 0, 0], ["Al", "4c", 0, 0.5, 0], ["Se", "8j", 0.1614, 0.6614, 0.25]], "relaxed_in": "r²SCAN+rVV10", "starting_structure": "a calculated one from the Alexandria database"}, "values": {"electron_mass_mₑ": 0.53, "electron_masses_by_direction_mₑ": {"in the ab plane": 0.58, "along c": 0.45}, "electron_density_of_states_mass_mₑ": 0.69, "effective_density_of_conduction_states_at_300_K_per_cm3": 1.4e+19, "conduction_bottom_at": "zone-boundary point k = (1, 0, 0)", "distance_to_the_next_conduction_band_eV": 0.43, "hole_mass_mₑ": 1.5, "hole_masses_by_direction_mₑ": {"in the ab plane": 1.6, "along c": 1.4}, "hole_density_of_states_mass_mₑ": 4.8, "effective_density_of_valence_states_at_300_K_per_cm3": 2.6e+20, "valence_top_at": "zone-boundary point k = (1, 0, 0)", "distance_to_the_next_valence_band_eV": 0.0}, "ground_state": {"method": "r²SCAN+rVV10", "program": "dft", "energy_above_hull_meV_per_atom": 9, "magnetic_order": "none"}, "notes_on_the_results": {"notes": ["HSE06 puts the valence top at Γ, so the holes' masses may differ from these.", "The remaining notes are on the crystal's structure and ground state.", "The crystal lies 9 meV per atom above another structure of this formula, one from the Materials Project in space group Cccm."]}, "run_times": {"this_property": ["r²SCAN+rVV10 single point with band energies (7 atoms, 45 k-points, bands at 36 k-points): 14 s on 4 vCPUs (AMD EPYC).", "r²SCAN+rVV10 single point with band energies, 5 runs (7 atoms, 45 k-points): from 11 s (bands at 152 k-points) to 16 s (bands at 320 k-points) on 16 vCPUs (AMD EPYC), summing to 70 s.", "BoltzTraP2, band interpolation and Boltzmann transport (7 atoms, 6 bands, 599 irreducible k-points): 16 s on 4 vCPUs (AMD EPYC).", "Together these used 21 vCPU-minutes."]}}